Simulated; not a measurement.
{"formula": "V2Se3", "space_group": "P2_1/m", "property": "vacancy", "of": {"defect": "Se vacancy", "site": ["Se", "2e", 0.7433, 0.25, -0.002], "charge": 0}, "method": {"name": "r²SCAN supercell, relaxed in a fixed cell", "program": "dft", "known_error": "In 25 pure metals the vacancy's energy was 0.3 eV from the measured one on average and up to 1.1 eV off; no alloy or metallic compound was checked, and of magnetic compounds only two oxides, whose O vacancies were 0.3 and 0.9 eV too high."}, "notes": ["It is in a ferrimagnetic supercell of 60 atoms that repeats every 9.7 Å.", "In the compound the chemical potential of Se is at most its element's, and wherever it is lower, the vacancy costs less by as much.", "An element's sites are numbered in the order in which the structure lists them.", "The remaining notes are on the crystal's structure and ground state.", "r²SCAN can give a metal moments that are too large, or that the real one lacks, and can choose the wrong order.", "r²SCAN's large moments on V made several metals' volumes over 5% too large in our tests."], "caution": "The crystal's structure or ground state is in some doubt; see the notes after the results.", "structure": {"cell": {"a": 6.329, "b": 3.648, "c": 8.92, "beta": 103.43}, "sites": [["V", "2e", 0.1126, 0.25, 0.143], ["V", "2e", 0.2931, 0.25, 0.5048], ["Se", "2e", 0.5211, 0.25, 0.3183], ["Se", "2e", 0.7433, 0.25, -0.002], ["Se", "2e", 0.9645, 0.25, 0.6541]], "relaxed_in": "r²SCAN", "starting_structure": "a calculated one from the Open Quantum Materials Database"}, "values": {"formation_energy_with_its_atom_put_in_its_element_eV": 2.64, "the_same_with_no_atom_moved_eV": 3.14, "element_as": "trigonal Se (space group P3_121)", "change_of_net_moment_muB": 1.7}, "ground_state": {"method": "r²SCAN", "program": "dft", "energy_above_hull_meV_per_atom": 12, "magnetic_order": "ferrimagnetic", "kind_of_order_is_decided_in_this_method": false}, "notes_on_the_results": {"notes": ["Of the sites that DFT relaxed, the cheapest is Se2.", "Relaxing moves the nearest atoms: 3 V by 0.27 Å outwards on average.", "A learned potential (PET-OMat) gave DFT its first guesses, and found no other low minimum by pushing the atoms around this vacancy. From the undistorted crystal, DFT reached the same energy. Also relaxed: Se1, 0.30 eV higher (its largest move is V's 0.34 Å); Se3, 0.60 eV higher (its largest move is V's 0.18 Å). That comparison is only on the relaxation's coarser k-points.", "The remaining notes are on the crystal's structure and ground state.", "Another structure of this formula, one built by analogy in space group P-1, lies 8 meV per atom below the crystal.", "Its opposed V moments are equal, as in an antiferromagnet, and it counts as ferrimagnetic only because no symmetry relates their sites.", "The ground state's bands, in r²SCAN, touch or overlap only slightly, and that functional can close a real gap."]}, "run_times": {"this_property": ["The learned potential PET-OMat, relaxations of a supercell with a vacancy (59 atoms, 3 defect positions): 56 s on 16 vCPUs (AMD EPYC).", "r²SCAN relaxation in a fixed cell, 6 runs (16 k-points, spin-polarised): from 1.9 min (59 atoms, 6 steps) to 4.0 min (59 atoms, 7 steps) on 16 vCPUs, summing to 16 min.", "r²SCAN single point, 5 runs (spin-polarised): from 36 s (10 atoms, 720 k-points) to 6.5 min (59 atoms, 120 k-points) on 16 vCPUs (AMD EPYC), summing to 12 min.", "r²SCAN single point (10 atoms, 96 k-points, spin-polarised): 19 s on 4 vCPUs (AMD EPYC).", "Together these used 7.7 vCPU-hours.", "Its runs, timed or not, include those on the perfect crystal, but not any shared ones behind its element's energy."]}}